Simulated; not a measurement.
{"formula": "TiNbAuAl", "space_group": "Pmmm", "property": "optical response and colour of a metal", "method": {"name": "r²SCAN", "program": "dft", "known_error": "In our tests on 21 metals, its reflectance near 633 nm missed the measured one by 4 percentage points in the median, but by 19 to 28 in copper, TiN and AuAl₂, and in an earlier test by 38 in VN."}, "notes": ["The spectrum is that of independent particles, without local fields or spin–orbit coupling. The free electrons' damping isn't calculated, but taken as 0.1 eV. The transitions between bands are smeared by 0.1 eV, and their lifetimes, which would smooth peaks and dips, are left out.", "A reflectance is a flat surface's at normal incidence, and the colour is that of its mirror reflection in daylight. They and ε are means over polarisations. The film is free-standing and has that mean ε, and the sunlight is AM1.5G. The sphere is far smaller than the wavelength, and a value for a range is a mean over photon energy.", "r²SCAN puts the filled d bands of Au too high, so any transitions from them begin too low, in a true metal by some tenths of an eV. These are the figures of the magnetic order that is given, and can change much with that order. The plasma energy and colour can be far off if the moments are false.", "The lowest plasmon is taken as the first energy at which ε₁ rises through zero with an ε₂ under 2, or under 5 if that zero is sharp. The strongest peak of energy loss can lie far higher. Over 8 eV ε₁ often grazes zero, so the plasmon can be many eV wide, and another zero could have counted. Its energy hasn't been tested against measurement."], "caution": "The crystal's structure or ground state is in some doubt; see the notes after the results.", "structure": {"cell": {"a": 3.796, "b": 4.113, "c": 4.24}, "sites": [["Ti", "1a", 0, 0, 0], ["Nb", "1f", 0.5, 0.5, 0], ["Au", "1d", 0.5, 0, 0.5], ["Al", "1g", 0, 0.5, 0.5]], "relaxed_in": "r²SCAN", "starting_structure": "a calculated one from the Alexandria database"}, "values": {"unscreened_plasma_energy_of_free_electrons_eV": 3.44, "least_unscreened_plasma_energy_over_polarisations_eV": 3.18, "polarisation_of_plasmon_and_onset": "along b", "lowest_plasmon_eV": 17.48, "interband_onset_eV": null, "reflectance_percent": {"450 nm": 45, "550 nm": 49, "633 nm": 53, "650 nm": 54}, "permittivity_at_633_nm": {"ε1": -1.5, "ε2": 16}, "interband_ε2": {"0.5 eV": 104, "0.75 eV": 53, "1 eV": 41, "1.25 eV": 33, "1.5 eV": 21, "2 eV": 16, "3 eV": 14, "5 eV": 7.5}, "plasmonic_quality_−ε1/ε2_at_633_nm": 0.09, "colour_CIELAB": {"L*": 76, "a*": 2, "b*": 5, "C*": 5}, "sunlight_absorbed_by_an_opaque_piece_percent": 41, "daylight_through_a_10_nm_film_percent": 29, "width_of_hyperbolic_range_eV": 0.0, "absorption_of_a_small_sphere_in_water_um2_per_um3": {"400 to 700 nm": 16, "700 to 1350 nm": 5.4}, "mean_interband_ε2_from_800_to_2500_nm": 46}, "ground_state": {"method": "r²SCAN", "program": "dft", "energy_above_hull_meV_per_atom": 48, "magnetic_order": "antiferromagnetic"}, "notes_on_the_results": {"notes": ["The free electrons' plasma energy is 3.44 eV (3.2 along a, 3.9 along b and 3.2 along c). The plasmon is given for light polarised along b, where the crystal conducts best. That polarisation's ε₁ first rises through zero at 2.19 eV, but with an ε₂ of 16 that is too damped to count as a plasmon. The lowest zero that is sharp, or has little loss, is the plasmon at 17.48 eV.", "Up to 8 eV, the mean ε₂ of the transitions between bands has a local peak of 13 at 6.4 eV. For light polarised along b, the ε₂ of the transitions between bands is already over 1 at 0.3 eV, the lowest energy that is looked at, so no onset is given. A clear window, in which it stays under 1 just above the plasmon, is looked for only where the plasmon lies under 5 eV.", "At 633 nm, by axis, ε is −5.9 + 15i along a, −0.90 + 16i along b and 2.2 + 18i along c. Depending on the polarisation, it reflects 58% along a, 52% along b and 50% along c, a contrast of 8 points.", "Between 0.5 and 5 eV, a small sphere of it in water absorbs with its most prominent peak at 4.48 eV, where its cross-section for each volume is 53 μm² per μm³ and ε is −0.29 + 6.1i for the polarisation that absorbs most. The sphere's plasmon needs ε₁ near −3.5 and a small ε₂.", "From 1.43 eV to 2.42 eV, ε₁ is negative for one polarisation and positive for another, and that is the widest of several such stretches. But to count as hyperbolic it has to be larger in size than ε₂ in both, and no such range is 0.05 eV wide. Within that stretch it comes nearest at 1.72 eV, where ε is −11 + 19i along a, −6.2 + 16i along b and 3.6 + 18i along c.", "The remaining notes are on the crystal's structure and ground state.", "DFT often gives a metal weak moments that the real one lacks, so this one's may not be real."]}, "run_times": {"this_property": ["r²SCAN single point with independent-particle optics (8 atoms, 1,584 k-points, 792-point k-mesh for the optics, 109 bands, k·p interpolation between the k-points, spin-polarised): 84 s on 16 vCPUs (AMD EPYC)."]}}